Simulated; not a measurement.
{"material": "amorphous Si₄₀Sr₄₀B₂₀ oxide", "family": "silicate glasses and oxynitrides", "design": {"base": "Si", "second": "B", "second_percent": 20, "third": "Sr", "third_percent": 40, "fourth": null, "fourth_percent": 0, "nitrogen": 0}, "nominal_atomic_percent": {"B": 8.0, "O": 60.0, "Si": 16.0, "Sr": 16.0}, "method": "One cell of this glass, which learned potentials quenched from the melt and DFT then relaxed. One cell's values scatter about the glass's. Springs kept the hot anions from pairing. So fast a quench leaves more disorder than a real glass has, and the composition may really crystallise or unmix. VASP then calculated the cells in r²SCAN+rVV10 at one k-point, without spin. A cell counts as relaxed if no force is over 0.15 eV/Å. A learned potential proposes how the ions follow a strain or a field, and directions in which it slides are pinned. That can leave one cell's modulus a fifth too high. The moduli are Voigt's averages, an upper bound. Neighbours are counted within 1.32 times the cation's usual distance to its three nearest anions, and their means are over the cations. The mean bond length averages each kind of bond's median. The formation energy is from the elements' crystals and molecules, whose runs had their own cutoff and k-meshes, with no correction. The electrons' responses are plain r²SCAN's. The spectrum is of independent electrons on a finer mesh, with the empty bands raised by HSE06's shift. Tauc's line is fitted where α is 30,000 to 200,000 per cm, and no gap is given where it ends well below the cells' lowest transitions. The index is at 633 nm, from ε∞ in a finite field, with that spectrum's dispersion.", "check_against_measurements": {"summary": "Against measurements on dense films and bulk glasses of oxides and oxynitrides, this method's mean error, and its root-mean-square error in a change, were: density 1% low and 5% (45 cases); Young's modulus 18% low and 21% (29 cases); index 1% high and 3% (34 cases); dielectric constant κ 3% low and 37% (76 cases); Tauc gap 13% low and 23% (31 cases, and 1 with no value). Over amorphous materials of all sorts, they were 1% high and 2% for 50 bond lengths, and 1% high and 13% for 53 coordination numbers. No formation energy or thermal conductivity was compared.", "properties": {"density": {"bar": "met", "least_change_taken_as_resolved": "12%"}, "Young's modulus": {"bar": "missed, with an error in a change of 21% (23% among films), against a bar of 11% and 64% for predicting no change", "least_change_taken_as_resolved": "26%"}, "refractive index": {"bar": "missed, with an error in a change of 4.1% among films, against a bar of 3.5% and 19% for predicting no change", "least_change_taken_as_resolved": "7%"}, "dielectric constant κ": {"bar": "missed, with an error in a change of 37% (45% among films), against a bar of 15% and 90% for predicting no change", "least_change_taken_as_resolved": "57%"}, "Tauc gap": {"bar": "missed, with an error in a change of 23%, against a bar of 9% and 39% for predicting no change", "least_change_taken_as_resolved": "26%"}, "mean bond length": {"bar": "missed, with an error in a change of 2.7% among films, against a bar of 2% and 22% for predicting no change", "least_change_taken_as_resolved": "4%"}, "mean coordination number": {"bar": "missed, with an error in a change of 13% (15% among films), against a bar of 10% and 69% for predicting no change", "least_change_taken_as_resolved": "17%"}}}, "atoms_in_the_cell": {"B": 8, "O": 60, "Si": 16, "Sr": 16}, "density_g_per_cm3": 3.365, "youngs_modulus_gpa": 62.882, "mean_coordination": 4.975, "mean_bond_length_angstrom": 2.128, "formation_energy_ev_per_atom": -3.071, "static_dielectric_constant": 7.867, "refractive_index": 1.614, "tauc_gap_ev": 6.067, "bulk_modulus_gpa": 48.586, "shear_modulus_gpa": 24.481, "electronic_dielectric_constant": 2.566, "hse06_gap_between_levels_at_gamma_ev": 5.407, "failures": [], "structure_from_the_learned_potential": {"cubic_cell_side_angstrom": 11.293, "positions_angstrom": {"B": [[1.959, 5.297, 5.423], [9.49, 0.89, 3.912], [1.315, 0.222, 9.644], [1.491, 10.176, 2.259], [5.986, 7.094, 9.712], [7.954, 7.81, 5.148], [5.899, 10.209, 3.784], [0.09, 10.372, 0.316]], "O": [[9.478, 5.386, 5.695], [7.513, 3.142, 1.798], [9.241, 1.362, 2.601], [7.009, 10.798, 3.383], [1.538, 11.201, 3.12], [9.028, 1.694, 4.99], [8.694, 4.899, 0.296], [2.818, 4.343, 6.127], [5.383, 10.657, 0.515], [3.547, 4.007, 10.706], [5.383, 4.832, 5.218], [6.615, 7.701, 5.338], [6.26, 4.172, 11.008], [9.395, 2.248, 11.244], [5.081, 3.865, 8.575], [5.139, 9.355, 2.968], [4.987, 6.121, 9.841], [5.854, 7.929, 8.678], [0.915, 8.474, 4.631], [4.511, 2.378, 5.938], [3.583, 8.731, 5.303], [5.382, 10.54, 5.037], [2.053, 7.995, 10.978], [8.706, 7.798, 6.441], [0.57, 10.844, 8.732], [0.822, 5.67, 6.203], [2.596, 9.487, 1.886], [2.246, 1.193, 9.471], [2.698, 6.5, 5.135], [7.069, 7.103, 10.557], [7.019, 11.08, 9.565], [8.673, 7.979, 4.031], [10.774, 6.02, 10.612], [1.08, 11.19, 11.064], [10.835, 5.53, 1.904], [4.382, 10.276, 7.4], [1.722, 8.388, 7.095], [10.26, 9.959, 11.007], [8.163, 5.611, 7.995], [10.127, 11.062, 4.143], [9.059, 7.306, 1.013], [2.813, 6.802, 1.996], [9.201, 10.967, 7.033], [7.024, 1.026, 6.544], [6.809, 5.911, 1.652], [1.316, 4.657, 4.199], [0.276, 9.925, 1.628], [5.358, 1.57, 10.58], [7.549, 0.66, 0.749], [10.555, 6.619, 7.885], [6.954, 8.642, 1.352], [9.287, 2.232, 7.562], [3.709, 3.803, 3.714], [3.957, 1.03, 3.111], [4.486, 8.259, 0.651], [2.797, 11.236, 5.395], [0.207, 4.091, 8.11], [1.766, 2.127, 4.305], [1.899, 3.29, 1.839], [1.824, 6.079, 8.759]], "Si": [[2.114, 7.996, 5.574], [2.136, 3.476, 3.384], [9.948, 5.928, 0.674], [9.18, 6.305, 6.973], [8.518, 1.89, 1.229], [2.873, 8.087, 1.065], [5.462, 9.319, 1.37], [7.453, 7.209, 0.816], [3.995, 10.205, 5.855], [2.65, 0.761, 3.962], [6.358, 0.382, 10.917], [0.61, 5.648, 7.826], [4.949, 4.448, 10.069], [7.256, 4.483, 0.918], [8.619, 1.124, 6.58], [4.166, 3.799, 5.312]], "Sr": [[6.178, 1.695, 4.245], [9.044, 9.766, 2.37], [5.246, 1.366, 8.096], [0.071, 8.199, 9.591], [4.76, 6.781, 3.742], [6.954, 9.695, 7.273], [9.375, 4.005, 9.354], [10.78, 3.414, 5.789], [1.692, 5.308, 0.45], [0.121, 10.275, 6.14], [9.485, 0.394, 9.499], [3.382, 8.218, 8.85], [10.779, 6.641, 3.995], [2.553, 3.39, 8.466], [3.271, 1.595, 0.596], [5.996, 5.837, 7.179]]}}, "structure_relaxed_by_dft": {"cubic_cell_side_angstrom": 11.266, "positions_angstrom": {"B": [[1.954, 5.294, 5.4], [9.487, 0.873, 3.908], [1.301, 0.209, 9.642], [1.495, 10.124, 2.283], [5.995, 7.082, 9.69], [7.91, 7.786, 5.108], [5.9, 10.189, 3.779], [0.077, 10.341, 0.355]], "O": [[9.454, 5.357, 5.689], [7.482, 3.125, 1.82], [9.224, 1.335, 2.594], [7.009, 10.782, 3.374], [1.539, 11.174, 3.116], [9.027, 1.686, 4.986], [8.675, 4.88, 0.321], [2.818, 4.336, 6.106], [5.357, 10.638, 0.511], [3.539, 3.989, 10.672], [5.397, 4.791, 5.182], [6.569, 7.689, 5.314], [6.254, 4.152, 10.984], [9.382, 2.258, 11.227], [5.076, 3.857, 8.539], [5.14, 9.328, 2.966], [4.993, 6.105, 9.816], [5.852, 7.926, 8.661], [0.927, 8.473, 4.582], [4.482, 2.348, 5.898], [3.591, 8.721, 5.277], [5.38, 10.535, 5.029], [2.036, 7.992, 10.955], [8.676, 7.782, 6.4], [0.557, 10.792, 8.733], [0.823, 5.675, 6.189], [2.602, 9.439, 1.908], [2.222, 1.19, 9.461], [2.705, 6.492, 5.111], [7.088, 7.081, 10.525], [6.995, 11.057, 9.531], [8.623, 7.945, 3.985], [10.738, 5.993, 10.576], [1.072, 11.152, 11.067], [10.836, 5.504, 1.904], [4.376, 10.258, 7.391], [1.723, 8.382, 7.06], [10.202, 9.955, 11.028], [8.118, 5.616, 7.983], [10.117, 11.013, 4.143], [9.055, 7.287, 1.024], [2.817, 6.752, 1.98], [9.177, 10.939, 7.023], [7.011, 1.045, 6.524], [6.783, 5.904, 1.66], [1.301, 4.658, 4.184], [0.28, 9.861, 1.651], [5.335, 1.58, 10.546], [7.527, 0.664, 0.735], [10.52, 6.62, 7.865], [6.948, 8.637, 1.327], [9.278, 2.233, 7.557], [3.687, 3.807, 3.686], [3.956, 1.032, 3.104], [4.481, 8.23, 0.645], [2.786, 11.221, 5.395], [0.208, 4.095, 8.099], [1.752, 2.13, 4.3], [1.861, 3.265, 1.821], [1.825, 6.085, 8.745]], "Si": [[2.12, 7.991, 5.537], [2.109, 3.475, 3.363], [9.933, 5.903, 0.682], [9.144, 6.295, 6.954], [8.499, 1.884, 1.236], [2.871, 8.051, 1.064], [5.451, 9.299, 1.366], [7.446, 7.194, 0.817], [3.994, 10.194, 5.843], [2.644, 0.769, 3.958], [6.331, 0.385, 10.884], [0.607, 5.654, 7.811], [4.944, 4.434, 10.04], [7.234, 4.469, 0.932], [8.607, 1.13, 6.57], [4.156, 3.781, 5.283]], "Sr": [[6.195, 1.709, 4.235], [9.029, 9.742, 2.355], [5.236, 1.367, 8.068], [0.027, 8.185, 9.604], [4.76, 6.748, 3.709], [6.941, 9.67, 7.244], [9.346, 4.014, 9.332], [10.776, 3.399, 5.784], [1.686, 5.275, 0.419], [0.113, 10.231, 6.135], [9.453, 0.394, 9.486], [3.369, 8.219, 8.832], [10.747, 6.631, 3.987], [2.542, 3.375, 8.44], [3.253, 1.588, 0.593], [5.947, 5.836, 7.151]]}}, "run_times": ["melt and quench on the learned potential PET-MAD-S 1.6 (with VASP's single points, to correct its pressure), 6 runs (100 atoms): 6,769 to 8,503 s each on 4 vCPUs (AMD EPYC).", "r²SCAN+rVV10 relaxation in VASP, 6 runs (100 atoms): 274 to 1,514 s each on 16 vCPUs (AMD EPYC, Intel Xeon).", "r²SCAN response to a field in VASP, 4 runs (100 atoms): 873 to 2,638 s each on 16 vCPUs (AMD EPYC, Intel Xeon).", "r²SCAN+rVV10 force constants in VASP, 4 runs (100 atoms): 446 to 842 s each on 16 vCPUs (AMD EPYC, Intel Xeon).", "r²SCAN+rVV10 elastic constants in VASP, 6 runs (100 atoms): 1,023 to 1,268 s each on 16 vCPUs (AMD EPYC).", "HSE06 levels in VASP, 4 runs (100 atoms): 162 to 243 s each on 16 vCPUs (AMD EPYC, Intel Xeon).", "r²SCAN optical spectrum in VASP, 4 runs (100 atoms): 453 to 1,139 s each on 16 vCPUs (AMD EPYC, Intel Xeon)."]}